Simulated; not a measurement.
{"title": "On SnF₄(001), one Sn atom takes 2 dmae in exchange for the surface's halide", "sort": "ligand exchange", "process": "A model of a step in thermal atomic layer etching. Materials and reagents are varied systematically, so this pair needn't be a known or workable etch.", "surface": "SnF₄(001). The reacting atom is one of the top Sn atoms, chosen for its low coordination. It starts with 6 F as neighbours, of which 2 F are terminal.", "notation": "Each energy is that of its equation's right side less the left, so it's negative where energy is released. What isn't in square brackets is a gas. dmae is 2-dimethylaminoethoxide.", "series": [{"series": "On fluorides and fluorinated surfaces, a metal atom takes 2 dmae in exchange for the surface's halide", "what_changes": "the surface", "here": "SnF₄(001)"}, {"series": "On SnF₄(001), one Sn atom takes 2 of an anionic ligand in exchange for the surface's halide", "what_changes": "the ligand", "here": "dmae"}, {"series": "On SnF₄(001), one Sn atom takes one dmae after another", "what_changes": "their number", "here": 2}], "method": {"slab": "The slab was cut from the crystal, at r²SCAN+rVV10's lattice, as a stoichiometric and nonpolar one whose ending the learned potential PET-MAD chose. Both its sides were relaxed in r²SCAN+rVV10 before its lowest atoms were held. For this record DFT relaxed all but the 40 held atoms of the slab's 150 (Sn₃₀F₁₂₀), in a periodic cell of 12.84 by 12.84 Å at 90° (1.65 nm²) that is 30 Å high.", "dft": "Plane-wave PAW DFT in our DFT code, with a cutoff of 570 eV (around which the plane waves fade out), the Γ point alone, Gaussian smearing of 0.02 eV and a dipole correction. Each gas is one molecule in a box, at the same cutoff. Structures were converged on r²SCAN+rVV10's own forces, to 0.03 eV/Å unless a doubt says otherwise, by our optimiser, in which a learned potential only chooses the next point. Each energy is then a single point with a search for lower electronic states, magnetic ones included. The values in HSE06-D3(BJ), rev-vdW-DF2, RPBE and ωB97M-V are such single points on r²SCAN+rVV10's structures, and not those methods' own minima or saddles. RPBE has no dispersion term, so can put a state that dispersion binds, as it does a large adsorbed molecule, far too high.", "search": "Each changed surface was searched with the potential PET-MAD-S 1.6, learned from r²SCAN without spin, with D3(BJ) added, in 144 to 480 relaxations from random starts, short hot dynamics, ligands placed anew and hops of anions. Only forms in which every ligand is whole and bonded to the reacting atom, and no other metal atom has moved by over 1.6 Å, were counted. Those counts include a deeper search, from new starts and with more moves of anions, for the surface with 2 dmae on its Sn atom and 2 F fewer and the surface without its Sn atom and 4 F. The vacancy was also searched without the limit on moves, which gained 0.1 eV at most. More starts were then made from these states' forms and their relatives' (with other ligands, or more or fewer, on this slab or a like one), and most were first relaxed and ranked with a second learned potential. Such a start led DFT to the given form of [the surface with 2 dmae on its Sn atom and 2 F fewer]. This record's counts and times leave out that ranking, and the starts that weren't kept. Molecules' shapes and spins were searched with the learned potential OrbMol-v2. DFT relaxed the lowest one or few of each, and its own lowest is given. A lower form may exist.", "crystal": "The bulk crystal is SnF₄ in the space group I4/mmm, relaxed in r²SCAN+rVV10, with a 6×6×7 mesh of k-points."}, "known_errors": ["This sort missed our check against the temperatures at which chlorosilanes and TiCl₄ begin to etch fluoride powders, which tests only an order. Over 17 cases, the energy of an atom's whole removal from one flat face in r²SCAN+rVV10 put 28 of 38 like pairs (74%) in the measured order, where the mark was 75% and chance gives 50%. Those cases rest on seven slabs, and no other ligand or sort of surface was tested.", "A search with twice the effort and another seed led DFT to a form of one of the changed surfaces over 0.1 eV lower in 11 of 46 repeated cases (by up to 1.33 eV). Those repeats were made without any deeper search. On halides, slabs with 1.5 to 2.1 times the atoms changed 12 cases' energies by 0.076 eV on average (2.1% of their mean size), and by at most 0.22. VASP, on the same structures and where it found the same total moments, changed 26 cases' energies by 0.035 eV on average (1.3% of their mean size), and by at most 0.18. A finer k-mesh changed 24 cases' energies by 0.007 eV on average (0.2% of their mean size), and by at most 0.08.", "With two or more ligands on the atom, one search alone can miss a far lower form. ", "Molecules and crystals passed our check of the changes between like cases, against measured or tabulated enthalpies, which include the vibrations that these energies lack. r²SCAN+rVV10's mean errors, with their shares of the enthalpies' mean size, were 0.17 eV (5%) for 19 sublimations of halides, 0.10 eV (9%) for 13 gaseous dimers and adducts, 0.31 eV (33%) for 9 gas reactions that each exchange two to four F for Cl (half of it from InF₃ alone) and 0.33 eV (35%) for 4 reactions that form gaseous acetylacetonates. In the first two groups its values mostly lie above the enthalpies. On r²SCAN+rVV10's structures the four shares were 4, 8, 50 and 52% in HSE06-D3(BJ); 11, 10, 39 and 46% in rev-vdW-DF2; 43, 42, 41 and 53% in RPBE; 4, 5, 35 and 24% in ωB97M-V.", "Energies are electronic ones, extrapolated to no smearing, with no zero-point, thermal or entropy terms and no spin–orbit coupling. They hold for this slab and coverage, and the slab's size wasn't varied for this case.", "These are differences between minima. No barrier was calculated, nor any decomposition of the ligands, and each gas is the one written molecule, though some would condense or form larger ones."], "values": [{"quantity": "energy to take up the last ligand from its acid", "definition": "[the surface with 1 dmae on its Sn atom and 1 F fewer] + Hdmae → [the surface with 2 dmae on its Sn atom and 2 F fewer] + HF", "eV": {"r²SCAN+rVV10": -0.48, "HSE06-D3(BJ)": -0.24, "rev-vdW-DF2": -0.6, "RPBE": 0.69, "ωB97M-V": -0.52}, "agreement": "The 4 methods with dispersion agree on the sign, and span 0.36 eV, or 75% of r²SCAN+rVV10's value. RPBE, without dispersion, has the opposite sign to r²SCAN+rVV10."}, {"quantity": "energy for the atom to leave with its ligands", "definition": "[the surface with 2 dmae on its Sn atom and 2 F fewer] → [the surface without its Sn atom and 4 F] + SnF₂(dmae)₂", "eV": {"r²SCAN+rVV10": 5.13, "HSE06-D3(BJ)": 4.31, "rev-vdW-DF2": 4.3, "RPBE": 0.98, "ωB97M-V": 5.0}, "agreement": "The 4 methods with dispersion agree on the sign, and span 0.83 eV, or 16% of r²SCAN+rVV10's value. RPBE, without dispersion, has the same sign as r²SCAN+rVV10."}, {"quantity": "energy for the atom to leave as its plain halide", "definition": "[the starting surface] → [the surface without its Sn atom and 4 F] + SnF₄", "eV": {"r²SCAN+rVV10": 4.56, "HSE06-D3(BJ)": 4.04, "rev-vdW-DF2": 3.28, "RPBE": 1.47, "ωB97M-V": 4.3}, "agreement": "The 4 methods with dispersion agree on the sign, and span 1.28 eV, or 28% of r²SCAN+rVV10's value. RPBE, without dispersion, has the same sign as r²SCAN+rVV10."}, {"quantity": "energy of the whole removal from this site", "definition": "[the starting surface] + 2 Hdmae → [the surface without its Sn atom and 4 F] + SnF₂(dmae)₂ + 2 HF", "eV": {"r²SCAN+rVV10": 3.21, "HSE06-D3(BJ)": 2.9, "rev-vdW-DF2": 2.13, "RPBE": 1.27, "ωB97M-V": 3.0}, "agreement": "The 4 methods with dispersion agree on the sign, and span 1.08 eV, or 34% of r²SCAN+rVV10's value. RPBE, without dispersion, has the same sign as r²SCAN+rVV10."}, {"quantity": "energy of the whole removal from the bulk crystal", "definition": "[one Sn atom's share of the bulk crystal] + 2 Hdmae → SnF₂(dmae)₂ + 2 HF", "eV": {"r²SCAN+rVV10": 0.78, "HSE06-D3(BJ)": 0.6, "rev-vdW-DF2": 0.32, "RPBE": 0.09, "ωB97M-V": 0.66}, "agreement": "The 4 methods with dispersion agree on the sign, and span 0.46 eV, or 59% of r²SCAN+rVV10's value. RPBE, without dispersion, has the same sign as r²SCAN+rVV10."}], "states": {"about": "All of these are r²SCAN+rVV10's, unless a key names another method. An atom's number is its place in the cell, and a bonded neighbour is any atom within about 1.3 times the sum of the covalent radii. A slab's gap and edges are those of the whole thin slab at its k-points, surface states and underside included, so they aren't the material's own. Where a molecule has no bound empty level, its LUMO is a state of its box. The dipole is the whole cell's, and is positive where its positive end is on top. Numbers differ from state to state. Positions are those of the reacting atom, its ligands and their bonded neighbours, or of the atoms around a vacancy, with the vacuum along +z.", "each": [{"state": "the starting surface", "formula": "Sn₃₀F₁₂₀", "bonded_neighbours_Å": {"Sn13": "F79 1.87, F80 1.89, F78 2.03, F83 2.03, F117 2.03, F92 2.03"}, "bonds_that_tie_it_to_the_surface_Å": {"Sn13": [2.03, 2.03, 2.03, 2.03]}, "bader_charges_e": {"Sn13": 2.87}, "gap_eV": {"r²SCAN+rVV10": 4.47, "HSE06-D3(BJ)": 5.94}, "band_edges_from_the_vacuum_eV": {"r²SCAN+rVV10": {"highest_filled": -11.32, "lowest_empty": -6.85}, "HSE06-D3(BJ)": {"highest_filled": -12.55, "lowest_empty": -6.61}}, "dipole_e_Å": 0.0, "positions_Å": "Sn13 6.42 0.00 15.54; F78 7.06 1.93 15.56; F79 6.42 0.00 17.41; F80 6.42 0.00 13.65; F83 8.35 -0.64 15.56; F92 5.78 -1.93 15.56; F117 4.49 0.64 15.56"}, {"state": "the surface with 1 dmae on its Sn atom and 1 F fewer", "formula": "Sn₃₀C₄H₁₀NOF₁₁₉", "other_starts_relaxed_by_dft_lie_higher_by_eV": [0.03, 0.16, 0.16], "bonded_neighbours_Å": {"Sn13": "F79 1.89, F91 2.11, F82 2.13, F116 2.15, F78 2.19, O150 2.14, N153 2.21"}, "bonds_that_tie_it_to_the_surface_Å": {"Sn13": [2.11, 2.13, 2.15, 2.19]}, "ligands'_bonds_to_metal_atoms_Å": ["dmae: O150–Sn13 2.14, O150–Sn16 2.16, N153–Sn13 2.21"], "rise_from_its_starting_place_Å": 0.25, "bader_charges_e": {"Sn13": 2.68, "O150": -1.17, "N153": -1.11, "sum over the ligands": -0.25}, "gap_eV": {"r²SCAN+rVV10": 3.15, "HSE06-D3(BJ)": 4.33}, "dipole_e_Å": 1.43}, {"state": "the surface with 2 dmae on its Sn atom and 2 F fewer", "formula": "Sn₃₀C₈H₂₀N₂O₂F₁₁₈", "other_starts_relaxed_by_dft_lie_higher_by_eV": [0.51, 0.56, 0.59, 0.59, 0.59, 0.65], "bonded_neighbours_Å": {"Sn13": "F80 1.89, F79 1.91, F78 2.11, F116 2.17, F83 2.20, O149 2.18, O165 2.27"}, "bonds_that_tie_it_to_the_surface_Å": {"Sn13": [2.11, 2.17, 2.2]}, "ligands'_bonds_to_metal_atoms_Å": ["dmae: O149–Sn13 2.18, O149–Sn22 2.16, N152–Sn22 2.22", "dmae: O165–Sn13 2.27, O165–Sn16 2.08, N168–Sn16 2.23"], "rise_from_its_starting_place_Å": 0.41, "bader_charges_e": {"Sn13": 2.78, "O149": -1.16, "N152": -1.11, "O165": -1.17, "N168": -1.09, "sum over the ligands": -0.61}, "gap_eV": {"r²SCAN+rVV10": 3.29, "HSE06-D3(BJ)": 4.48}, "band_edges_from_the_vacuum_eV": {"r²SCAN+rVV10": {"highest_filled": -7.5, "lowest_empty": -4.21}, "HSE06-D3(BJ)": {"highest_filled": -8.41, "lowest_empty": -3.92}}, "dipole_e_Å": 2.45, "positions_Å": "Sn13 6.17 0.10 15.95; Sn16 5.31 -3.87 15.68; Sn22 2.79 1.19 15.75; F78 7.28 1.85 15.59; F79 6.54 0.42 17.80; F80 6.06 -0.17 14.08; F83 8.26 -0.56 15.79; F116 4.81 1.79 15.91; O149 4.10 -0.38 16.46; C150 3.87 -0.57 17.85; C151 3.53 0.74 18.54; N152 2.33 1.34 17.91; C153 1.11 0.58 18.31; C154 2.17 2.75 18.36; H155 3.08 -1.31 17.98; H156 4.79 -0.94 18.32; H157 3.33 0.57 19.60; H158 4.36 1.43 18.44; H159 1.17 -0.45 18.00; H160 0.23 1.05 17.89; H161 1.05 0.63 19.40; H162 1.32 3.20 17.85; H163 3.07 3.32 18.14; H164 1.98 2.74 19.44; O165 6.14 -2.12 16.43; C166 6.89 -2.51 17.61; C167 5.98 -3.28 18.55; N168 5.31 -4.42 17.84; C169 6.08 -5.67 18.10; C170 3.91 -4.59 18.34; H171 7.24 -1.61 18.11; H172 7.75 -3.10 17.32; H173 5.19 -2.64 18.94; H174 6.55 -3.68 19.39; H175 5.72 -6.48 17.47; H176 5.91 -5.95 19.15; H177 7.13 -5.50 17.93; H178 3.96 -4.77 19.42; H179 3.32 -3.71 18.14; H180 3.46 -5.46 17.87"}, {"state": "Hdmae", "formula": "C₄H₁₁NO", "bonded_neighbours_Å": {"H1": "O2 0.97"}, "bader_charges_e": {"H1": 0.57, "O2": -1.14, "N5": -1.05}}, {"state": "HF", "formula": "HF", "bonded_neighbours_Å": {"H1": "F2 0.92"}, "bader_charges_e": {"H1": 0.72, "F2": -0.72}}, {"state": "the surface without its Sn atom and 4 F", "formula": "Sn₂₉F₁₁₆", "other_starts_relaxed_by_dft_lie_higher_by_eV": [0.0, 0.07, 0.16], "bonded_neighbours_Å": {"F82": "Sn4 1.90", "F78": "Sn21 1.90", "F77": "Sn10 1.86", "F79": "Sn20 1.90", "Sn21": "F113 1.88, F78 1.90, F114 1.92, F123 2.08, F112 2.10, F143 2.13", "Sn15": "F92 1.86, F93 1.88, F102 2.00, F124 2.01, F91 2.04", "Sn10": "F77 1.86, F70 1.88, F67 2.00, F68 2.01, F69 2.04", "Sn20": "F105 1.89, F79 1.90, F111 2.02, F75 2.03, F99 2.04, F110 2.04"}, "gap_eV": {"r²SCAN+rVV10": 3.42, "HSE06-D3(BJ)": 4.88}, "dipole_e_Å": 0.05, "positions_Å": "Sn10 7.72 16.62 15.20; Sn15 5.11 9.08 15.18; Sn20 5.14 15.41 11.73; Sn21 2.71 14.12 15.61; F77 7.22 15.30 16.40; F78 4.50 13.52 15.63; F79 5.30 15.49 13.62; F82 8.34 12.18 15.63"}, {"state": "SnF₂(dmae)₂", "formula": "SnC₈H₂₀N₂O₂F₂", "bonded_neighbours_Å": {"Sn1": "F3 1.97, F2 1.97, O4 2.02, O20 2.02, N7 2.27, N23 2.27"}, "bader_charges_e": {"Sn1": 2.54, "F2": -0.77, "F3": -0.77, "O4": -1.19, "N7": -1.11, "O20": -1.19, "N23": -1.11}, "homo_lumo_gap_eV": {"r²SCAN+rVV10": 5.14, "HSE06-D3(BJ)": 6.11}, "positions_Å": "Sn1 8.97 10.07 9.38; F2 7.14 9.34 9.32; F3 8.92 9.81 11.33; O4 10.96 10.43 9.48; C5 11.67 9.26 9.70; C6 11.18 8.15 8.77; N7 9.71 7.98 8.93; C8 9.08 7.46 7.71; C9 9.39 7.10 10.08; H10 12.74 9.43 9.49; H11 11.60 8.93 10.75; H12 11.69 7.20 8.94; H13 11.35 8.47 7.74; H14 9.48 6.47 7.46; H15 9.26 8.16 6.89; H16 8.00 7.39 7.88; H17 8.31 7.12 10.24; H18 9.73 6.08 9.87; H19 9.87 7.48 10.98; O20 8.81 10.66 7.46; C21 7.97 11.78 7.35; C22 8.35 12.82 8.40; N23 8.31 12.20 9.75; C24 6.94 12.19 10.30; C25 9.22 12.87 10.69; H26 8.10 12.24 6.36; H27 6.91 11.51 7.44; H28 9.37 13.14 8.22; H29 7.69 13.70 8.38; H30 6.26 11.70 9.60; H31 6.94 11.61 11.23; H32 6.61 13.21 10.50; H33 10.24 12.81 10.31; H34 8.93 13.92 10.82; H35 9.18 12.35 11.65"}, {"state": "SnF₄", "formula": "SnF₄", "bonded_neighbours_Å": {"Sn1": "F5 1.88, F4 1.88, F2 1.88, F3 1.88"}, "bader_charges_e": {"Sn1": 2.72, "F5": -0.68}}]}, "run_times": ["r²SCAN+rVV10 relaxation in our DFT code, with the learned potential PET-MAD choosing the steps, 21 runs (145 to 180 atoms): 55 to 251 s each on 16 vCPUs (AMD EPYC, AMD EPYC 9755, Intel Xeon).", "r²SCAN+rVV10 single point in our DFT code, with a search for lower electronic states, 21 runs (145 to 180 atoms): 74 to 721 s each on 16 vCPUs (AMD EPYC, AMD EPYC 9755, Intel Xeon, Intel Xeon 6975P-C).", "search for low forms with the learned potential PET-MAD and D3(BJ), 7 runs (145 to 180 atoms): 1,946 to 8,498 s each on 16 vCPUs (AMD EPYC, Intel Xeon).", "search for low forms with the learned potential PET-MAD and D3(BJ) (150 atoms): 3,029 s on 32 vCPUs (AMD EPYC).", "rev-vdW-DF2 single point in our DFT code, with a search for lower electronic states, 5 runs (145 to 180 atoms): 54 to 261 s each on 16 vCPUs (AMD EPYC, AMD EPYC 9755).", "RPBE single point in our DFT code, with a search for lower electronic states, 5 runs (145 to 180 atoms): 41 to 139 s each on 16 vCPUs (AMD EPYC, AMD EPYC 9755).", "HSE06-D3(BJ) single point in our DFT code, with a search for lower electronic states, 2 runs (145 to 150 atoms): 19 to 20 s each on one H200.", "ωB97M-V single point in our DFT code, with a search for lower electronic states, 2 runs (145 to 150 atoms): 34 to 40 s each on one H200.", "HSE06-D3(BJ) single point in our DFT code, with a search for lower electronic states, 2 runs (165 to 180 atoms): 23 to 36 s each on one H100.", "ωB97M-V single point in our DFT code, with a search for lower electronic states, 2 runs (165 to 180 atoms): 48 to 69 s each on one H100.", "search for a molecule's low forms with the learned potential OrbMol-v2, 4 runs (2 to 35 atoms): 13 to 116 s each on 8 vCPUs (AMD EPYC, Intel Xeon).", "r²SCAN+rVV10 relaxation of a molecule in our DFT code, with the learned potential OrbMol-v2 choosing the steps, 4 runs (2 to 35 atoms): 12 to 76 s each on 16 vCPUs (AMD EPYC, Intel Xeon).", "r²SCAN+rVV10 single point of a molecule in our DFT code, with a search for lower electronic states, 3 runs (2 to 17 atoms): 32 to 51 s each on 8 vCPUs (AMD EPYC).", "rev-vdW-DF2 single point of a molecule in our DFT code, with a search for lower electronic states, 3 runs (2 to 17 atoms): 18 to 31 s each on 8 vCPUs (AMD EPYC).", "RPBE single point of a molecule in our DFT code, with a search for lower electronic states, 3 runs (2 to 17 atoms): 9 to 18 s each on 8 vCPUs (AMD EPYC).", "HSE06-D3(BJ) single point of a molecule in our DFT code, with a search for lower electronic states, 2 runs (5 to 17 atoms): 10 to 17 s each on one H200.", "ωB97M-V single point of a molecule in our DFT code, with a search for lower electronic states, 2 runs (5 to 17 atoms): 13 to 19 s each on one H200.", "HSE06-D3(BJ) single point of a molecule in our DFT code, with a search for lower electronic states (2 atoms): 19 s on 8 vCPUs (AMD EPYC).", "ωB97M-V single point of a molecule in our DFT code, with a search for lower electronic states (2 atoms): 66 s on 8 vCPUs (AMD EPYC).", "r²SCAN+rVV10 single point of a molecule in our DFT code, with a search for lower electronic states (35 atoms): 61 s on 16 vCPUs (AMD EPYC).", "rev-vdW-DF2 single point of a molecule in our DFT code, with a search for lower electronic states (35 atoms): 62 s on 16 vCPUs (Intel Xeon 6975P-C).", "RPBE single point of a molecule in our DFT code, with a search for lower electronic states (35 atoms): 57 s on 16 vCPUs (Intel Xeon).", "HSE06-D3(BJ) single point of a molecule in our DFT code, with a search for lower electronic states (35 atoms): 15 s on one H100.", "ωB97M-V single point of a molecule in our DFT code, with a search for lower electronic states (35 atoms): 32 s on one H100.", "HSE06-D3(BJ) single point in our DFT code, with a search for lower electronic states (145 atoms): 587 s on 16 vCPUs (Intel Xeon 6975P-C).", "ωB97M-V single point in our DFT code, with a search for lower electronic states (145 atoms): 1,337 s on 16 vCPUs (AMD EPYC).", "r²SCAN+rVV10 single point of the bulk crystal in our DFT code, with a search for lower electronic states (5 atoms): 7 s on 16 vCPUs (AMD EPYC).", "rev-vdW-DF2 single point of the bulk crystal in our DFT code, with a search for lower electronic states (5 atoms): 5 s on 16 vCPUs (AMD EPYC).", "RPBE single point of the bulk crystal in our DFT code, with a search for lower electronic states (5 atoms): 6 s on 16 vCPUs (AMD EPYC).", "HSE06-D3(BJ) single point of the bulk crystal in our DFT code, with a search for lower electronic states (5 atoms): 16 s on one H200.", "ωB97M-V single point of the bulk crystal in our DFT code, with a search for lower electronic states (5 atoms): 18 s on one H100."]}